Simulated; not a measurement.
{"formula": "Bi2O2S", "space_group": "Pnnm", "property": "elastic stiffness", "method": {"name": "r²SCAN, from the stresses under strains of about 1% with the atoms relaxed, at 0 K", "program": "dft", "known_error": "In our tests of r²SCAN on semiconductors and insulators without moments, the bulk modulus was typically 6% from the measured one (167 crystals), and the shear modulus 4%, mostly too high (57)."}, "notes": ["The constants are the independent ones, in Voigt's notation, with x along a and y in the plane of a and b.", "The first three moduli are a polycrystal's, as Hill's means of Reuss's and Voigt's bounds, and they give the sound speeds and the Debye temperature. The hydrostatic bulk modulus is a single crystal's, in the limit of zero pressure. The minimum conductivity is Cahill's estimate of what vibrations alone would carry in the same solid fully disordered, at high temperature, and isn't the crystal's.", "An elastically stable crystal can still have unstable vibrations.", "The values leave out spin–orbit coupling.", "The remaining notes are on the crystal's structure and ground state.", "Without spin–orbit coupling, the gap in r²SCAN of a compound of Pb, Bi or Po can be far wider than the real one, as it is in PbTe and Bi₂Te₃.", "With spin–orbit coupling a gap in r²SCAN is usually too narrow, so it needn't be nearer the real one than the gap without."], "values": {"bulk_modulus_GPa": 57.2, "shear_modulus_GPa": 30.1, "young_modulus_GPa": 76.9, "poisson_ratio": 0.28, "elastically_stable": true, "elastic_constants_GPa": {"C11": 71.5, "C12": 31.9, "C13": 28.1, "C22": 127, "C23": 38.3, "C33": 147, "C44": 15.8, "C55": 33.0, "C66": 31.3}, "density_g_per_cm3": 8.87, "hydrostatic_bulk_modulus_GPa": 54.1, "bulk_modulus_bounds_GPa": [54.1, 60.3], "shear_modulus_bounds_GPa": [27.8, 32.5], "universal_anisotropy_index": 0.97, "bulk_over_shear_modulus": 1.9, "young_moduli_along_x_y_z_GPa": [61.0, 108, 130], "linear_compressibilities_along_x_y_z_per_TPa": [10.7, 4.06, 3.7], "longitudinal_sound_speed_km_per_s": 3.31, "transverse_sound_speed_km_per_s": 1.84, "mean_sound_speed_km_per_s": 2.05, "debye_temperature_K": 233, "minimum_lattice_thermal_conductivity_W_per_m_K": 0.57}, "structure": {"cell": {"a": 3.92, "b": 11.965, "c": 3.849}, "sites": [["Bi", "4g", 0.1111, 0.3556, 0], ["O", "4g", 0.4232, 0.7486, 0], ["S", "2a", 0, 0, 0]], "relaxed_in": "r²SCAN", "starting_structure": "a calculated one from the Materials Project"}, "ground_state": {"method": "r²SCAN", "program": "dft", "energy_above_hull_meV_per_atom": 0, "magnetic_order": "none"}, "run_times": {"this_property": ["r²SCAN relaxation in a fixed cell for the elastic constants, 6 runs (10 atoms, 96 k-points): from 12 s (6 steps) to 35 s (7 steps) on 16 vCPUs (AMD EPYC), summing to 2.0 min.", "r²SCAN relaxation in a fixed cell for the elastic constants (10 atoms, 96 k-points, 1 step): 13 s on 4 vCPUs (AMD EPYC).", "Together these used 33 vCPU-minutes."]}}